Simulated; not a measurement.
{"material": "amorphous SiO₂/largely crystalline HfO₂ with an oxide layer of 50% Be and 50% Tm", "family": "dipole layers between amorphous silica and largely crystalline hafnia", "design": {"dopant": "Be", "codopant": "Tm", "share": 50}, "added_cations_1e14_per_cm2": {"Be": 3.63, "Tm": 3.63}, "method": "Learned potentials made this structure. NEP89 quenched the two films, and PET-MAD relaxed them, and then, with every mass set to 25 u, melted the middle of the stack at 5000 K, held it at 3200 K for 4.5 ps, cooled it to 1400 K in 9 ps and then to 100 K, and relaxed it. r²SCAN in our DFT code at 500 eV (PAW, Γ point, dipole correction) then relaxed it for up to 12 steps, towards 0.12 eV/Å. Atoms tagged 0 stayed where the potentials put them, and those tagged 2 moved as one body. The undoped stacks' and crystalline oxides' values were calculated beforehand in our DFT code, with the same PAW files. A threshold shift is the vacuum step of a blank, which is the same stack with a layer of HfO₂, less this stack's. The learned potential is poor for open 4f shells, so it melted Lu in place of Tm, and only the DFT relaxation tells the two apart. There Tm is trivalent, with its 4f electrons held in the core, so their levels are left out of the gap.", "check_against_measurements": "This method missed its check: for six elements, differences between mean shifts were 0.32 V off, where 0.25 was allowed and predicting no change gives 0.44. That supports a large change's direction, and not its size. The other quantities are unchecked. No measured shift was compared for Be. No measured shift was compared for Tm.", "limits": "There is no silicon channel, gate metal or fixed charge, and the layer was put at the interface by hand. The potentials have no explicit long-range electrostatics. PET-MAD's energies favour large dipoles more than r²SCAN's do, so it probably exaggerates differences between layers. The slab's free faces can set its gap. The melt's height is fixed by an assumed volume for each oxide, which the added thickness mostly repeats.", "note": "This is one small glass. Its step scatters from glass to glass by 0.6 to 1.2 V, depending on the layer, so only the mean of many is a prediction. A state's shares are as our DFT code divides it among the atoms, and another division would give other shares.", "caution": "Some of these results are doubtful; see the notes after them.", "zero_of_the_shifts": "The blank only adds HfO₂ to HfO₂, which should shift nothing, yet its vacuum step lies 0.26 ± 0.05 V from that of the stack with no layer, for an unknown cause. So the zero of these shifts is unsure by about that much, and those from the blank were mostly more negative than the measured ones. This layer's mean shift is negative from the blank and positive from the stack with no layer, so the calculation doesn't show which way it moves a threshold.", "threshold_shift_of_all_cells_V": {"mean": -0.06, "standard_error": 0.083, "cells": 127, "mean_from_the_stack_with_no_layer": 0.203}, "r2SCAN": {"vacuum_step_hafnia_less_silica_eV": -2.469, "slab_gap_eV": 3.579, "highest_filled_state_shares": {"O": 0.95, "Si": 0.03, "Hf": 0.0, "Tm": 0.01, "Be": 0.0}, "lowest_empty_state_shares": {"O": 0.41, "Si": 0.01, "Hf": 0.57, "Tm": 0.02, "Be": 0.0}, "threshold_shift_V": 1.367, "largest_force_left_eV_per_angstrom": 0.086, "dopants": {"Be": {"effective_coordination_number": 3.08, "oxygen_bond_angstrom": 1.569, "share_of_its_oxygens_on_Si": 0.5, "share_of_its_oxygens_on_Hf": 0.58}, "Tm": {"effective_coordination_number": 5.49, "oxygen_bond_angstrom": 2.219, "share_of_its_oxygens_on_Si": 0.5, "share_of_its_oxygens_on_Hf": 0.7}}, "Si_O_Si_bridges": 39, "oxygens_on_one_Si": 18, "O_O_bonds": 0}, "structure_from_the_learned_potentials": {"cell_angstrom": [10.5, 10.5, 28.0], "elements": "O Si O Si O O Si Si O Si O Si O O O O Si O O O O Si Si O O O Si O O O O O Si O O O O Si O O O O Si O O Si Si Si O O O Si O O Si O O O O O O Si Si O O O O O Si Si Si Si O O O O O Hf O Hf O Hf O O O O Hf O O O Hf O O O Hf Hf O O O O O Hf O O O Hf O O O O O Hf Hf Hf Hf Hf Hf O O Hf O O O O Hf Hf O Hf O O Hf O Hf O O O O Hf Hf Hf O O O O O Tm Tm O O Be Be Tm O O O O Be O O Be Tm O", "tags": "110001111000001110101000011001101010100010010100000011001001111111111100121211121111221212211211111221221222122112122122212212122222111122121211111111111111111111", "positions_angstrom": [[3.876, 6.701, 12.832], [8.343, 2.619, 13.521], [5.775, 4.204, 5.526], [0.482, 7.724, 6.17], [7.397, 4.171, 7.536], [2.786, 3.821, 9.936], [5.749, 0.877, 10.097], [4.75, 7.727, 11.819], [7.316, 3.526, 12.612], [7.151, 4.893, 6.089], [1.87, 5.605, 8.405], [2.647, 4.184, 8.415], [4.549, 8.046, 6.427], [10.038, 4.964, 7.401], [6.581, 2.207, 9.514], [6.944, 6.044, 13.134], [6.501, 6.443, 9.757], [0.224, 9.252, 5.625], [7.598, 7.646, 9.676], [6.677, 8.81, 7.54], [5.535, 1.047, 11.65], [1.114, 0.074, 6.078], [10.056, 5.0, 5.77], [2.691, 8.866, 8.331], [0.391, 0.531, 7.446], [1.166, 5.109, 11.857], [2.354, 2.71, 12.952], [0.072, 7.45, 7.745], [1.223, 1.496, 5.297], [10.153, 6.104, 9.881], [1.362, 2.179, 11.75], [8.544, 4.627, 5.265], [3.225, 9.607, 9.71], [0.797, 4.043, 5.289], [3.356, 3.977, 12.385], [3.434, 2.932, 5.581], [6.787, 10.144, 9.799], [5.918, 7.465, 7.058], [4.088, 4.281, 7.68], [10.306, 6.548, 5.287], [5.571, 8.541, 12.947], [8.363, 1.619, 7.631], [0.286, 5.98, 8.426], [10.061, 3.562, 10.408], [2.669, 10.062, 6.131], [7.561, 5.03, 12.084], [9.507, 0.617, 8.253], [7.537, 9.067, 8.886], [5.611, 6.534, 8.351], [2.092, 7.518, 6.118], [8.942, 9.605, 8.358], [4.738, 3.371, 6.484], [9.377, 2.019, 12.412], [9.951, 1.112, 9.822], [7.131, 2.637, 8.021], [1.788, 3.089, 7.543], [9.223, 5.325, 12.248], [5.706, 2.26, 7.254], [6.842, 6.506, 6.121], [6.858, 5.227, 16.999], [4.26, 0.362, 9.441], [10.322, 2.086, 11.09], [1.828, 2.656, 17.247], [7.315, 5.18, 10.453], [1.518, 3.58, 14.089], [5.42, 6.57, 10.933], [4.061, 8.587, 10.654], [1.871, 9.855, 10.621], [1.55, 9.424, 12.171], [10.294, 5.019, 11.038], [1.808, 2.898, 5.905], [3.081, 8.616, 6.765], [9.084, 3.694, 14.603], [1.822, 8.837, 22.731], [8.712, 0.086, 19.183], [5.322, 8.835, 22.727], [5.169, 7.743, 18.354], [10.426, 6.294, 18.388], [1.351, 9.099, 15.188], [3.573, 2.438, 22.293], [3.296, 1.707, 13.706], [3.692, 1.236, 18.684], [1.12, 1.273, 16.797], [1.903, 7.708, 17.9], [3.575, 3.907, 20.902], [7.074, 3.906, 20.911], [5.315, 3.924, 17.492], [1.831, 6.394, 22.675], [10.315, 9.78, 17.474], [0.072, 3.91, 20.914], [7.071, 2.433, 22.297], [9.054, 2.365, 18.119], [5.452, 0.003, 18.887], [8.821, 6.393, 22.682], [3.429, 6.556, 18.613], [10.474, 1.002, 18.642], [4.57, 5.013, 14.547], [1.281, 7.856, 12.623], [1.742, 5.44, 19.088], [1.826, 3.586, 22.722], [7.076, 1.181, 20.711], [5.356, 9.41, 16.849], [3.58, 6.435, 20.716], [0.064, 1.184, 20.716], [8.855, 5.165, 18.977], [5.325, 5.024, 21.199], [0.07, 9.156, 20.917], [7.075, 6.434, 20.72], [3.81, 5.344, 17.065], [3.571, 9.155, 20.91], [8.82, 3.585, 22.731], [2.612, 7.88, 14.181], [2.831, 4.522, 15.457], [3.573, 7.686, 22.303], [1.753, 9.536, 17.083], [0.072, 7.689, 22.31], [8.822, 5.026, 21.206], [1.861, 10.428, 19.091], [5.323, 1.142, 22.663], [7.072, 7.686, 22.307], [3.571, 1.18, 20.711], [7.336, 0.026, 16.949], [7.074, 9.153, 20.912], [5.324, 6.391, 22.676], [8.633, 8.975, 16.666], [0.07, 2.438, 22.301], [5.311, 2.524, 18.901], [5.323, 10.269, 21.194], [0.074, 6.436, 20.725], [8.82, 8.837, 22.735], [1.82, 10.273, 21.199], [5.32, 3.583, 22.723], [6.944, 6.645, 18.456], [7.633, 1.517, 14.412], [1.189, 3.968, 16.649], [9.936, 5.808, 16.511], [1.82, 1.146, 22.667], [8.82, 10.273, 21.2], [7.184, 1.343, 18.562], [1.825, 5.026, 21.201], [6.732, 2.547, 16.778], [8.818, 1.142, 22.674], [4.205, 8.21, 15.523], [5.354, 5.239, 19.088], [5.54, 0.264, 15.363], [4.782, 0.246, 13.36], [0.04, 5.209, 14.107], [6.839, 7.918, 16.378], [9.292, 8.877, 14.892], [0.028, 9.485, 14.23], [4.11, 5.127, 13.071], [5.853, 6.972, 14.589], [1.859, 2.46, 18.848], [0.375, 10.211, 12.918], [3.019, 9.533, 12.985], [3.574, 10.375, 17.174], [2.435, 4.448, 11.215], [3.485, 2.737, 16.885], [8.758, 7.65, 18.273], [6.8, 1.194, 15.65], [8.694, 4.014, 16.759], [1.855, 6.127, 14.91]]}, "structure_after_r2SCAN": {"cell_angstrom": [10.5, 10.5, 28.0], "elements": "O Si O Si O O Si Si O Si O Si O O O O Si O O O O Si Si O O O Si O O O O O Si O O O O Si O O O O Si O O Si Si Si O O O Si O O Si O O O O O O Si Si O O O O O Si Si Si Si O O O O O Hf O Hf O Hf O O O O Hf O O O Hf O O O Hf Hf O O O O O Hf O O O Hf O O O O O Hf Hf Hf Hf Hf Hf O O Hf O O O O Hf Hf O Hf O O Hf O Hf O O O O Hf Hf Hf O O O O O Tm Tm O O Be Be Tm O O O O Be O O Be Tm O", "tags": "110001111000001110101000011001101010100010010100000011001001111111111100121211121111221212211211111221221222122112122122212212122222111122121211111111111111111111", "positions_angstrom": [[3.835, 6.548, 12.767], [7.945, 2.379, 13.345], [5.775, 4.204, 5.526], [0.482, 7.724, 6.17], [7.397, 4.171, 7.536], [2.798, 3.827, 9.95], [5.735, 0.874, 10.027], [4.685, 7.675, 11.796], [7.095, 3.393, 12.388], [7.151, 4.893, 6.089], [1.87, 5.605, 8.405], [2.647, 4.184, 8.415], [4.549, 8.046, 6.427], [10.038, 4.964, 7.401], [6.589, 2.206, 9.506], [6.719, 5.85, 13.1], [6.496, 6.453, 9.729], [0.224, 9.252, 5.625], [7.598, 7.644, 9.678], [6.677, 8.81, 7.54], [5.395, 1.078, 11.55], [1.114, 0.074, 6.078], [10.056, 5.0, 5.77], [2.691, 8.866, 8.331], [0.391, 0.531, 7.446], [1.013, 5.002, 11.785], [2.09, 2.503, 12.818], [0.072, 7.45, 7.745], [1.223, 1.496, 5.297], [10.053, 6.02, 9.846], [1.164, 2.024, 11.591], [8.544, 4.627, 5.265], [3.236, 9.638, 9.667], [0.797, 4.043, 5.289], [3.083, 3.89, 12.477], [3.434, 2.932, 5.581], [6.785, 10.136, 9.813], [5.918, 7.465, 7.058], [4.088, 4.281, 7.68], [10.306, 6.548, 5.287], [5.439, 8.452, 12.989], [8.363, 1.619, 7.631], [0.286, 5.98, 8.426], [9.792, 3.482, 10.458], [2.669, 10.062, 6.131], [7.412, 4.923, 12.012], [9.507, 0.617, 8.253], [7.537, 9.067, 8.886], [5.611, 6.534, 8.351], [2.092, 7.518, 6.118], [8.942, 9.605, 8.358], [4.738, 3.371, 6.484], [9.12, 1.806, 12.37], [9.847, 1.036, 9.81], [7.131, 2.637, 8.021], [1.788, 3.089, 7.543], [9.055, 5.227, 12.266], [5.706, 2.26, 7.254], [6.842, 6.506, 6.121], [6.341, 5.162, 16.674], [4.292, 0.338, 9.313], [10.09, 1.994, 11.073], [1.311, 2.536, 16.885], [7.252, 5.154, 10.393], [1.112, 3.223, 13.919], [5.394, 6.594, 10.88], [4.02, 8.639, 10.701], [1.888, 9.98, 10.534], [1.443, 9.401, 11.993], [10.128, 4.95, 11.024], [1.808, 2.898, 5.905], [3.081, 8.616, 6.765], [8.628, 3.349, 14.533], [1.312, 8.633, 22.412], [8.219, -0.115, 18.87], [4.813, 8.631, 22.408], [4.649, 7.554, 18.151], [9.95, 6.138, 18.107], [0.891, 8.737, 14.911], [3.063, 2.234, 21.974], [3.112, 1.606, 13.594], [3.157, 1.098, 18.36], [0.591, 1.146, 16.461], [1.357, 7.501, 17.625], [3.066, 3.703, 20.583], [6.565, 3.702, 20.592], [4.825, 3.79, 17.171], [1.321, 6.19, 22.356], [9.872, 9.627, 17.201], [-0.438, 3.706, 20.595], [6.562, 2.229, 21.978], [8.538, 2.221, 17.946], [4.955, -0.171, 18.588], [8.312, 6.189, 22.363], [2.919, 6.35, 18.288], [10.0, 0.849, 18.329], [4.445, 4.755, 14.49], [1.258, 7.779, 12.197], [1.243, 5.238, 18.793], [1.316, 3.382, 22.404], [6.567, 0.977, 20.392], [4.843, 9.253, 16.655], [3.071, 6.231, 20.398], [-0.445, 0.98, 20.397], [8.347, 4.989, 18.663], [4.815, 4.82, 20.88], [-0.44, 8.952, 20.598], [6.566, 6.23, 20.401], [3.279, 5.126, 16.771], [3.061, 8.951, 20.591], [8.311, 3.38, 22.412], [2.308, 7.661, 13.903], [2.564, 4.222, 15.031], [3.064, 7.482, 21.984], [1.266, 9.31, 16.77], [-0.438, 7.485, 21.991], [8.313, 4.821, 20.888], [1.353, 10.267, 18.788], [4.814, 0.937, 22.344], [6.563, 7.482, 21.988], [3.062, 0.976, 20.392], [6.966, -0.037, 16.651], [6.565, 8.949, 20.594], [4.814, 6.187, 22.357], [8.195, 8.887, 16.409], [-0.439, 2.233, 21.982], [4.797, 2.35, 18.565], [4.814, 10.065, 20.875], [-0.435, 6.232, 20.406], [8.311, 8.633, 22.416], [1.311, 10.069, 20.881], [4.81, 3.379, 22.404], [6.462, 6.529, 18.182], [7.019, 1.3, 14.079], [0.762, 3.88, 16.255], [9.431, 5.631, 16.222], [1.311, 0.941, 22.348], [8.311, 10.069, 20.882], [6.704, 1.189, 18.285], [1.316, 4.822, 20.882], [6.304, 2.446, 16.508], [8.309, 0.938, 22.355], [3.803, 7.981, 15.374], [4.876, 5.047, 18.775], [5.033, 0.193, 15.307], [4.653, 0.147, 13.21], [-0.328, 4.86, 14.241], [6.407, 7.821, 16.3], [8.842, 8.862, 14.632], [-0.347, 9.294, 13.945], [4.072, 4.953, 12.989], [5.559, 6.733, 14.562], [1.32, 2.319, 18.498], [0.144, 10.032, 12.693], [2.801, 9.48, 12.985], [3.042, 10.182, 16.923], [2.286, 4.411, 11.198], [2.987, 2.548, 16.577], [8.334, 7.489, 18.012], [6.352, 1.055, 15.454], [8.125, 3.848, 16.604], [1.612, 5.854, 14.547]]}, "notes_on_the_results": {"known_limit": "Where our DFT code holds a lanthanide's 4f shell in the core, it uses pslibrary's PAW files with an added f projector. That projector was set by agreement with VASP, so a repeat in VASP isn't wholly independent. "}, "run_times": ["melt and quench of 2 cells with the learned potential PET-MAD, 64 runs (162 atoms): 2,083 to 5,245 s each on 4 vCPUs (AMD EPYC, Intel Xeon).", "r²SCAN relaxation in our DFT code, 128 runs (162 atoms): 116 to 1,040 s each on 16 vCPUs (AMD EPYC, Intel Xeon).", "HSE06 single point in our DFT code, 4 runs (162 atoms): 441 to 1,067 s each on 16 vCPUs (AMD EPYC, Intel Xeon)."]}